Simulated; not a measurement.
{"material": "amorphous SiO₂/largely crystalline HfO₂ with an oxide layer of 75% Lu and 25% Ba", "family": "dipole layers between amorphous silica and largely crystalline hafnia", "design": {"dopant": "Lu", "codopant": "Ba", "share": 25}, "added_cations_1e14_per_cm2": {"Ba": 1.81, "Lu": 5.44}, "method": "Learned potentials made this structure. NEP89 quenched the two films, and PET-MAD relaxed them, and then, with every mass set to 25 u, melted the middle of the stack at 5000 K, held it at 3200 K for 4.5 ps, cooled it to 1400 K in 9 ps and then to 100 K, and relaxed it. r²SCAN at 500 eV (PAW, Γ point, dipole correction) then relaxed it for up to 12 steps, towards 0.12 eV/Å. Atoms tagged 0 stayed where the potentials put them, and those tagged 2 moved as one body. The undoped stacks' and crystalline oxides' values were calculated beforehand in the DFT code, with the same PAW files. A threshold shift is the vacuum step of a blank, which is the same stack with a layer of HfO₂, less this stack's.", "check_against_measurements": "This method missed its check: for six elements, differences between mean shifts were 0.32 V off, where 0.25 was allowed and predicting no change gives 0.44. That supports a large change's direction, and not its size. The other quantities are unchecked. No measured shift was compared for Ba. No measured shift was compared for Lu.", "limits": "There is no silicon channel, gate metal or fixed charge, and the layer was put at the interface by hand. The potentials have no explicit long-range electrostatics. PET-MAD's energies favour large dipoles more than r²SCAN's do, so it probably exaggerates differences between layers. The slab's free faces can set its gap. The melt's height is fixed by an assumed volume for each oxide, which the added thickness mostly repeats.", "note": "This is one small glass. Its step scatters from glass to glass by 0.6 to 1.2 V, depending on the layer, so only the mean of many is a prediction. A state's shares are as the DFT code divides it among the atoms, and another division would give other shares.", "zero_of_the_shifts": "The blank only adds HfO₂ to HfO₂, which should shift nothing, yet its vacuum step lies 0.26 ± 0.05 V from that of the stack with no layer, for an unknown cause. So the zero of these shifts is unsure by about that much, and those from the blank were mostly more negative than the measured ones.", "threshold_shift_of_all_cells_V": {"mean": -0.548, "standard_error": 0.073, "cells": 128, "mean_from_the_stack_with_no_layer": -0.284}, "r2SCAN": {"vacuum_step_hafnia_less_silica_eV": -0.774, "slab_gap_eV": 3.789, "highest_filled_state_shares": {"Si": 0.0, "O": 0.95, "Hf": 0.05, "Lu": 0.0, "Ba": 0.0}, "lowest_empty_state_shares": {"Si": 0.0, "O": 0.52, "Hf": 0.47, "Lu": 0.0, "Ba": 0.0}, "threshold_shift_V": -0.387, "largest_force_left_eV_per_angstrom": 0.795, "dopants": {"Ba": {"effective_coordination_number": 7.21, "oxygen_bond_angstrom": 2.83, "share_of_its_oxygens_on_Si": 0.82, "share_of_its_oxygens_on_Hf": 0.29}, "Lu": {"effective_coordination_number": 5.4, "oxygen_bond_angstrom": 2.203, "share_of_its_oxygens_on_Si": 0.44, "share_of_its_oxygens_on_Hf": 0.56}}, "Si_O_Si_bridges": 42, "oxygens_on_one_Si": 12, "O_O_bonds": 0}, "structure_from_the_learned_potentials": {"cell_angstrom": [10.5, 10.5, 30.0], "elements": "Si Si O O Si O Si O Si Si O O O O O O Si O O Si O O Si O O O O O Si O O O O Si O O Si Si O O Si O Si Si O O Si Si O O O O O O Si O O O O O O O Si O O Si O Si Si O O Si O O O O O O Hf O Hf O O O Hf O O O O O O O Hf O O Hf O O O Hf O Hf Hf Hf Hf O Hf O Hf Hf O Hf O O O O O Hf O O Hf Hf O O Hf Hf O O O O O O O O O Hf Hf O O O Hf O Hf Hf Lu O O Ba Lu O O Lu O O O O O Lu Lu Lu O O Ba", "tags": "0101000011100001110111100100111111100110000111000101011000111001111011102221111221112111112212221111212212212112212121122121211112111222112111121111111111111111111", "positions_angstrom": [[4.026, 0.804, 6.37], [8.06, 3.95, 11.793], [7.85, 9.579, 5.524], [6.776, 7.337, 10.118], [6.425, 9.243, 6.282], [7.815, 1.216, 8.738], [9.622, 6.257, 6.199], [5.628, 2.714, 9.018], [3.593, 8.553, 9.818], [2.604, 2.306, 10.981], [1.3, 5.466, 11.872], [0.784, 2.546, 5.679], [5.471, 4.987, 5.73], [0.204, 5.222, 5.499], [9.85, 6.064, 7.818], [4.454, 7.557, 8.746], [6.942, 2.074, 9.785], [6.607, 9.492, 12.742], [6.724, 6.075, 7.791], [5.791, 6.64, 9.056], [0.045, 4.26, 9.935], [3.633, 3.52, 10.53], [0.405, 4.142, 11.508], [9.876, 7.841, 5.852], [8.093, 5.905, 5.69], [2.291, 9.549, 9.419], [2.8, 4.302, 5.618], [1.184, 4.244, 7.692], [6.2, 2.606, 14.036], [6.451, 1.273, 11.049], [1.02, 6.577, 9.571], [1.928, 1.866, 9.594], [6.92, 3.528, 12.862], [4.662, 3.951, 9.307], [5.302, 5.303, 9.93], [3.598, 0.368, 7.904], [8.024, 10.09, 8.648], [1.448, 6.927, 11.111], [4.67, 9.399, 10.558], [4.524, 2.376, 6.214], [1.084, 0.961, 5.982], [5.212, 10.276, 5.898], [9.383, 9.387, 6.094], [7.291, 6.898, 11.598], [9.59, 3.724, 12.359], [10.1, 8.187, 14.606], [1.238, 4.073, 6.08], [2.177, 0.593, 8.692], [4.113, 4.438, 7.871], [2.09, 9.117, 14.426], [6.049, 7.687, 5.883], [2.995, 7.39, 10.898], [2.629, 0.649, 5.502], [8.187, 9.728, 10.247], [8.009, 9.517, 11.87], [6.734, 9.429, 7.884], [9.28, 9.691, 7.699], [1.032, 0.646, 7.57], [7.877, 3.268, 10.351], [1.468, 2.984, 11.922], [0.887, 7.901, 12.278], [10.432, 10.447, 5.401], [4.257, 4.004, 6.314], [8.439, 7.953, 12.059], [8.073, 5.512, 11.492], [8.512, 0.384, 14.385], [9.893, 0.884, 15.064], [0.467, 5.274, 8.712], [1.024, 7.946, 13.945], [6.107, 6.784, 12.683], [8.879, 0.038, 12.815], [6.55, 6.152, 6.197], [5.559, 9.832, 23.787], [8.025, 8.412, 22.444], [3.01, 9.955, 23.9], [0.772, 10.053, 17.596], [8.025, 3.289, 16.768], [9.832, 5.086, 16.015], [10.358, 0.462, 19.143], [0.032, 9.983, 23.943], [9.861, 1.409, 23.59], [1.024, 7.446, 17.109], [0.321, 8.21, 21.948], [7.168, 9.943, 20.278], [9.628, 4.746, 23.458], [3.229, 8.41, 18.248], [1.444, 3.534, 15.468], [6.231, 5.059, 17.851], [6.727, 2.946, 20.08], [0.195, 4.72, 21.687], [3.121, 6.613, 23.828], [8.049, 4.56, 22.274], [4.672, 8.427, 19.662], [0.625, 3.072, 23.737], [8.494, 6.438, 23.918], [6.781, 10.017, 22.217], [8.542, 7.419, 17.633], [4.309, 3.567, 19.545], [5.513, 5.004, 21.82], [1.312, 5.378, 16.258], [5.589, 1.356, 21.982], [7.923, 8.288, 19.424], [4.264, 8.295, 23.339], [1.954, 3.068, 22.211], [5.189, 5.273, 16.172], [2.777, 8.322, 21.924], [1.666, 10.018, 22.294], [1.794, 3.289, 20.158], [4.316, 1.109, 23.591], [1.34, 8.315, 18.964], [1.744, 6.607, 20.067], [9.686, 8.088, 23.495], [0.434, 6.498, 23.799], [5.408, 8.32, 21.63], [2.854, 4.86, 21.984], [4.338, 10.378, 19.826], [5.842, 1.799, 24.599], [5.074, 1.698, 19.913], [8.482, 0.298, 17.965], [8.712, 3.018, 24.299], [6.99, 6.387, 22.401], [8.218, 5.458, 17.106], [8.1, 0.928, 22.869], [0.364, 1.227, 21.958], [4.384, 4.996, 23.493], [6.022, 4.876, 19.832], [7.396, 1.605, 14.566], [9.806, 8.894, 19.401], [1.434, 10.046, 20.16], [3.54, 3.073, 23.662], [9.293, 2.072, 20.105], [7.215, 6.614, 20.338], [5.015, 9.314, 15.679], [5.613, 6.825, 23.775], [2.794, 1.204, 22.07], [1.748, 6.522, 22.23], [10.352, 3.786, 19.708], [7.869, 9.657, 15.33], [6.072, 4.351, 24.279], [8.618, 4.544, 18.972], [2.808, 4.982, 19.237], [6.955, 6.228, 15.674], [7.933, 2.303, 18.509], [6.901, 2.866, 23.36], [5.056, 0.24, 12.031], [5.512, 3.736, 15.012], [3.307, 5.332, 17.156], [2.221, 1.252, 14.299], [3.194, 8.163, 16.022], [4.486, 6.749, 15.014], [10.347, 2.297, 18.007], [6.344, 7.994, 14.488], [0.976, 4.799, 18.25], [3.097, 1.079, 11.814], [4.932, 1.73, 13.632], [1.766, 6.586, 14.589], [6.153, 8.523, 18.324], [6.436, 10.199, 17.013], [9.981, 2.819, 16.018], [9.8, 8.898, 16.528], [6.011, 1.457, 18.129], [4.435, 6.257, 19.637], [4.026, 5.395, 12.723]]}, "structure_after_r2SCAN": {"cell_angstrom": [10.5, 10.5, 30.0], "elements": "Si Si O O Si O Si O Si Si O O O O O O Si O O Si O O Si O O O O O Si O O O O Si O O Si Si O O Si O Si Si O O Si Si O O O O O O Si O O O O O O O Si O O Si O Si Si O O Si O O O O O O Hf O Hf O O O Hf O O O O O O O Hf O O Hf O O O Hf O Hf Hf Hf Hf O Hf O Hf Hf O Hf O O O O O Hf O O Hf Hf O O Hf Hf O O O O O O O O O Hf Hf O O O Hf O Hf Hf Lu O O Ba Lu O O Lu O O O O O Lu Lu Lu O O Ba", "tags": "0101000011100001110111100100111111100110000111000101011000111001111011102221111221112111112212221111212212212112212121122121211112111222112111121111111111111111111", "positions_angstrom": [[4.026, 0.804, 6.37], [8.149, 4.023, 11.691], [7.85, 9.579, 5.524], [6.916, 7.426, 10.033], [6.425, 9.243, 6.282], [7.815, 1.216, 8.738], [9.622, 6.257, 6.199], [5.628, 2.714, 9.018], [3.688, 8.572, 9.765], [2.659, 2.44, 10.991], [1.247, 5.665, 11.892], [0.784, 2.546, 5.679], [5.471, 4.987, 5.73], [0.204, 5.222, 5.499], [9.85, 6.064, 7.818], [4.584, 7.647, 8.672], [6.915, 2.035, 9.821], [6.893, 9.675, 12.664], [6.724, 6.075, 7.791], [5.87, 6.698, 9.046], [0.051, 4.312, 9.955], [3.601, 3.679, 10.455], [0.452, 4.284, 11.521], [9.876, 7.841, 5.852], [8.093, 5.905, 5.69], [2.342, 9.518, 9.39], [2.8, 4.302, 5.618], [1.184, 4.244, 7.692], [6.474, 2.688, 14.004], [6.37, 1.236, 11.053], [1.096, 6.588, 9.493], [1.969, 1.811, 9.672], [7.016, 3.615, 12.76], [4.719, 4.004, 9.295], [5.394, 5.355, 9.911], [3.598, 0.368, 7.904], [8.024, 10.09, 8.648], [1.61, 6.994, 10.986], [4.691, 9.411, 10.604], [4.524, 2.376, 6.214], [1.084, 0.961, 5.982], [5.212, 10.276, 5.898], [9.383, 9.387, 6.094], [7.49, 6.992, 11.485], [9.645, 3.858, 12.397], [11.454, 9.408, 14.328], [1.238, 4.073, 6.08], [2.177, 0.593, 8.692], [4.113, 4.438, 7.871], [3.462, 9.44, 13.573], [6.049, 7.687, 5.883], [3.192, 7.246, 10.714], [2.629, 0.649, 5.502], [8.338, 9.713, 10.178], [8.245, 9.659, 11.782], [6.734, 9.429, 7.884], [9.28, 9.691, 7.699], [1.032, 0.646, 7.57], [7.929, 3.222, 10.326], [1.513, 3.139, 11.898], [1.319, 8.22, 12.017], [10.432, 10.447, 5.401], [4.257, 4.004, 6.314], [8.628, 8.054, 12.046], [8.21, 5.575, 11.307], [9.07, 0.76, 14.068], [10.371, 1.595, 14.514], [0.467, 5.274, 8.712], [2.033, 8.56, 13.485], [6.338, 6.905, 12.587], [9.18, 0.286, 12.508], [6.55, 6.152, 6.197], [6.584, 10.46, 23.39], [9.05, 9.041, 22.047], [4.034, 10.584, 23.503], [1.83, 10.804, 16.953], [8.777, 3.906, 16.326], [10.647, 5.775, 15.665], [11.386, 1.087, 18.533], [1.057, 10.612, 23.546], [10.886, 2.037, 23.193], [1.944, 8.034, 16.805], [1.322, 8.82, 21.518], [8.257, 10.61, 19.891], [10.653, 5.375, 23.06], [4.17, 8.973, 17.911], [2.208, 4.205, 15.009], [7.062, 5.683, 17.566], [7.778, 3.423, 19.676], [1.186, 5.376, 21.276], [4.145, 7.241, 23.431], [9.074, 5.189, 21.876], [5.632, 8.928, 19.309], [1.649, 3.7, 23.34], [9.518, 7.067, 23.521], [7.805, 10.645, 21.82], [9.372, 7.973, 17.23], [5.327, 4.1, 19.257], [6.561, 5.59, 21.442], [2.11, 5.939, 16.002], [6.613, 1.985, 21.584], [8.896, 8.924, 19.03], [5.289, 8.924, 22.941], [2.979, 3.696, 21.814], [5.961, 5.563, 15.95], [3.802, 8.95, 21.527], [2.69, 10.647, 21.897], [2.708, 3.867, 19.763], [5.341, 1.737, 23.194], [2.318, 8.854, 18.671], [2.746, 7.198, 19.718], [10.711, 8.716, 23.098], [1.458, 7.127, 23.402], [6.466, 8.912, 21.246], [3.879, 5.489, 21.586], [5.36, 10.901, 19.526], [6.866, 2.428, 24.202], [6.09, 2.225, 19.52], [9.453, 0.786, 17.486], [9.736, 3.647, 23.902], [8.015, 7.016, 22.003], [9.01, 6.039, 16.755], [9.124, 1.557, 22.472], [1.41, 1.883, 21.591], [5.408, 5.624, 23.095], [7.135, 5.367, 19.511], [7.726, 1.716, 14.502], [10.822, 9.492, 18.744], [2.368, 10.664, 19.708], [4.565, 3.701, 23.264], [10.381, 2.629, 19.578], [8.258, 7.222, 19.949], [5.833, 9.66, 15.465], [6.637, 7.453, 23.378], [3.819, 1.832, 21.672], [2.772, 7.151, 21.833], [11.255, 4.447, 19.375], [8.732, 9.943, 15.034], [7.097, 4.98, 23.882], [9.437, 5.09, 18.609], [3.81, 5.516, 18.945], [7.719, 6.457, 15.261], [8.921, 2.824, 18.016], [7.926, 3.494, 22.962], [5.002, 0.116, 12.247], [5.969, 3.854, 15.03], [4.122, 5.692, 16.928], [2.625, 1.519, 14.533], [3.996, 8.652, 15.705], [5.169, 7.076, 14.938], [11.092, 2.901, 17.32], [6.968, 8.212, 14.263], [1.802, 5.45, 17.986], [3.312, 1.399, 11.937], [5.205, 1.77, 13.77], [2.504, 7.163, 14.282], [7.118, 9.119, 18.022], [7.294, 10.729, 16.562], [10.621, 3.554, 15.349], [10.68, 9.504, 16.264], [6.978, 1.993, 17.714], [5.414, 6.791, 19.33], [4.237, 5.53, 12.686]]}, "run_times": ["melt and quench of 2 cells with the learned potential PET-MAD, 64 runs (163 atoms): 1,997 to 6,034 s each on 4 vCPUs (AMD EPYC, Intel Xeon).", "r²SCAN relaxation, 128 runs (163 atoms): 150 to 2,032 s each on 16 vCPUs (AMD EPYC, Intel Xeon).", "HSE06 single point, 4 runs (163 atoms): 460 to 1,134 s each on 16 vCPUs (AMD EPYC, Intel Xeon)."]}